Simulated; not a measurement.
{"material": "amorphous Al₅₈Hf₂₁Nb₂₁ oxide", "family": "amorphous high-κ oxides", "design": {"base": "Al", "second": "Nb", "second_percent": 21, "third": "Hf", "third_percent": 21, "fourth": null, "fourth_percent": 0, "nitrogen": 0}, "nominal_atomic_percent": {"Al": 20.6, "Hf": 7.46, "Nb": 7.46, "O": 64.48}, "method": "One cell of this glass, which learned potentials quenched from the melt and DFT then relaxed. One cell's values scatter about the glass's. Springs kept the hot anions from pairing. So fast a quench leaves more disorder than a real glass has, and the composition may really crystallise or unmix. VASP then calculated the cells in r²SCAN+rVV10 at one k-point, without spin. A cell counts as relaxed if no force is over 0.15 eV/Å. A learned potential proposes how the ions follow a strain or a field, and directions in which it slides are pinned. That can leave one cell's modulus a fifth too high. The moduli are Voigt's averages, an upper bound. Neighbours are counted within 1.32 times the cation's usual distance to its three nearest anions, and their means are over the cations. The mean bond length averages each kind of bond's median. The formation energy is from the elements' crystals and molecules, whose runs had their own cutoff and k-meshes, with no correction. The electrons' responses are plain r²SCAN's. The spectrum is of independent electrons on a finer mesh, with the empty bands raised by HSE06's shift. Tauc's line is fitted where α is 30,000 to 200,000 per cm, and no gap is given where it ends well below the cells' lowest transitions. The index is at 633 nm, from ε∞ in a finite field, with that spectrum's dispersion.", "check_against_measurements": {"summary": "Against measurements on dense films and bulk glasses of oxides and oxynitrides, this method's mean error, and its root-mean-square error in a change, were: density 1% low and 5% (45 cases); Young's modulus 18% low and 21% (29 cases); index 1% high and 3% (34 cases); dielectric constant κ 3% low and 37% (76 cases); Tauc gap 13% low and 23% (31 cases, and 1 with no value). Over amorphous materials of all sorts, they were 1% high and 2% for 50 bond lengths, and 1% high and 13% for 53 coordination numbers. No formation energy or thermal conductivity was compared.", "properties": {"density": {"bar": "met", "least_change_taken_as_resolved": "12%"}, "Young's modulus": {"bar": "missed, with an error in a change of 21% (23% among films), against a bar of 11% and 64% for predicting no change", "least_change_taken_as_resolved": "26%"}, "refractive index": {"bar": "missed, with an error in a change of 4.1% among films, against a bar of 3.5% and 19% for predicting no change", "least_change_taken_as_resolved": "7%"}, "dielectric constant κ": {"bar": "missed, with an error in a change of 37% (45% among films), against a bar of 15% and 90% for predicting no change", "least_change_taken_as_resolved": "57%"}, "Tauc gap": {"bar": "missed, with an error in a change of 23%, against a bar of 9% and 39% for predicting no change", "least_change_taken_as_resolved": "26%"}, "mean bond length": {"bar": "missed, with an error in a change of 2.7% among films, against a bar of 2% and 22% for predicting no change", "least_change_taken_as_resolved": "4%"}, "mean coordination number": {"bar": "missed, with an error in a change of 13% (15% among films), against a bar of 10% and 69% for predicting no change", "least_change_taken_as_resolved": "17%"}}}, "atoms_in_the_cell": {"Al": 20, "Hf": 7, "Nb": 8, "O": 64}, "density_g_per_cm3": 5.03, "youngs_modulus_gpa": 142.551, "mean_coordination": 5.257, "mean_bond_length_angstrom": 1.928, "formation_energy_ev_per_atom": -3.233, "static_dielectric_constant": 12.68, "refractive_index": 1.92, "tauc_gap_ev": 4.653, "bulk_modulus_gpa": 114.028, "shear_modulus_gpa": 55.182, "electronic_dielectric_constant": 3.574, "hse06_gap_between_levels_at_gamma_ev": 4.442, "failures": [], "structure_from_the_learned_potential": {"cubic_cell_side_angstrom": 10.562, "positions_angstrom": {"Al": [[5.802, 1.811, 7.576], [9.778, 6.049, 8.105], [3.494, 2.873, 9.284], [4.819, 7.045, 6.561], [7.311, 6.301, 2.961], [6.657, 9.484, 7.413], [6.019, 7.646, 0.466], [8.384, 3.694, 7.191], [0.49, 9.637, 1.776], [8.388, 9.639, 9.741], [8.053, 4.328, 1.139], [2.883, 4.694, 1.025], [2.604, 5.627, 8.637], [9.596, 8.935, 6.83], [0.342, 5.079, 0.24], [6.992, 1.024, 2.076], [8.579, 9.018, 3.662], [9.14, 7.622, 0.761], [8.426, 0.933, 5.65], [3.127, 7.713, 0.965]], "Hf": [[7.486, 6.35, 5.951], [3.509, 2.082, 2.257], [3.138, 9.314, 4.35], [8.408, 3.333, 3.847], [1.127, 8.252, 9.419], [4.352, 6.303, 3.359], [1.315, 4.48, 3.668]], "Nb": [[5.358, 1.086, 4.738], [0.807, 2.972, 7.193], [6.115, 5.008, 8.858], [4.678, 10.478, 10.271], [0.916, 1.293, 4.228], [9.704, 1.851, 0.084], [2.112, 0.073, 7.574], [1.867, 6.682, 5.901]], "O": [[0.11, 0.696, 1.138], [5.78, 5.62, 6.925], [8.153, 2.357, 1.738], [10.132, 6.498, 9.985], [0.951, 6.658, 7.884], [7.212, 1.809, 4.639], [8.335, 0.787, 10.026], [9.629, 3.868, 0.322], [7.997, 5.46, 8.013], [6.053, 6.017, 4.391], [0.479, 5.748, 5.144], [1.493, 2.426, 2.822], [0.059, 2.03, 9.078], [6.757, 0.523, 6.654], [9.971, 4.172, 3.198], [6.299, 8.036, 6.566], [5.168, 9.859, 4.596], [6.84, 3.154, 7.885], [8.139, 7.37, 4.16], [1.968, 4.363, 7.331], [9.196, 2.174, 6.658], [2.58, 9.79, 9.195], [4.724, 2.047, 6.189], [7.239, 4.494, 2.747], [2.61, 7.008, 9.873], [5.844, 6.659, 9.581], [3.336, 9.998, 6.465], [9.658, 1.484, 4.158], [6.01, 7.104, 2.119], [3.329, 6.695, 7.373], [7.598, 10.249, 2.969], [3.415, 4.12, 2.764], [2.364, 1.977, 8.147], [5.456, 1.76, 2.852], [5.68, 9.727, 8.794], [3.49, 3.09, 0.467], [3.377, 0.572, 0.939], [1.495, 8.372, 5.289], [6.104, 0.432, 0.675], [9.687, 8.604, 2.27], [1.277, 5.28, 1.726], [4.562, 8.66, 0.418], [3.858, 6.11, 1.3], [1.117, 3.094, 5.243], [3.965, 7.578, 5.124], [4.74, 1.603, 9.0], [8.478, 6.145, 1.483], [3.347, 8.076, 2.78], [3.304, 0.949, 4.076], [7.594, 8.409, 0.167], [4.19, 4.458, 8.842], [10.033, 4.276, 7.771], [9.234, 7.229, 6.808], [8.997, 9.772, 5.369], [9.946, 8.985, 10.267], [2.837, 5.557, 4.613], [8.327, 9.418, 8.006], [1.255, 10.143, 3.367], [6.868, 4.287, 10.404], [8.164, 4.454, 5.549], [1.821, 4.581, 9.944], [1.579, 8.604, 0.887], [0.531, 9.381, 7.702], [0.978, 0.914, 6.184]]}}, "structure_relaxed_by_dft": {"cubic_cell_side_angstrom": 10.549, "positions_angstrom": {"Al": [[5.783, 1.797, 7.576], [9.77, 6.051, 8.099], [3.478, 2.874, 9.282], [4.818, 7.011, 6.529], [7.3, 6.293, 2.96], [6.641, 9.468, 7.393], [6.006, 7.628, 0.457], [8.377, 3.688, 7.186], [0.495, 9.632, 1.779], [8.357, 9.63, 9.715], [8.042, 4.311, 1.146], [2.879, 4.691, 1.021], [2.602, 5.627, 8.629], [9.598, 8.933, 6.819], [0.338, 5.076, 0.242], [6.984, 1.022, 2.087], [8.581, 9.0, 3.659], [9.126, 7.614, 0.755], [8.422, 0.928, 5.622], [3.116, 7.7, 0.96]], "Hf": [[7.488, 6.345, 5.944], [3.514, 2.092, 2.274], [3.128, 9.3, 4.336], [8.387, 3.33, 3.852], [1.122, 8.254, 9.406], [4.34, 6.276, 3.346], [1.308, 4.487, 3.669]], "Nb": [[5.35, 1.067, 4.751], [0.812, 2.977, 7.195], [6.11, 4.994, 8.841], [4.668, 10.466, 10.272], [0.926, 1.298, 4.231], [9.688, 1.848, 0.073], [2.124, 0.076, 7.565], [1.878, 6.678, 5.896]], "O": [[0.112, 0.694, 1.124], [5.776, 5.588, 6.911], [8.139, 2.358, 1.732], [10.113, 6.489, 9.972], [0.955, 6.657, 7.878], [7.202, 1.798, 4.622], [8.318, 0.796, 9.994], [9.62, 3.861, 0.324], [7.993, 5.449, 8.005], [6.043, 6.039, 4.4], [0.474, 5.753, 5.135], [1.501, 2.444, 2.828], [0.058, 2.036, 9.042], [6.726, 0.517, 6.616], [9.952, 4.171, 3.198], [6.289, 8.014, 6.558], [5.164, 9.825, 4.565], [6.834, 3.138, 7.876], [8.15, 7.35, 4.156], [1.978, 4.372, 7.314], [9.182, 2.172, 6.639], [2.587, 9.783, 9.187], [4.7, 2.042, 6.195], [7.212, 4.487, 2.752], [2.609, 7.003, 9.859], [5.838, 6.652, 9.552], [3.351, 9.968, 6.464], [9.649, 1.477, 4.147], [6.001, 7.087, 2.112], [3.336, 6.678, 7.363], [7.595, 10.234, 2.978], [3.425, 4.137, 2.761], [2.36, 1.983, 8.147], [5.451, 1.752, 2.858], [5.689, 9.74, 8.784], [3.469, 3.084, 0.478], [3.371, 0.579, 0.956], [1.479, 8.371, 5.286], [6.101, 0.419, 0.689], [9.679, 8.593, 2.263], [1.279, 5.28, 1.722], [4.552, 8.646, 0.412], [3.86, 6.105, 1.286], [1.12, 3.089, 5.242], [3.934, 7.563, 5.119], [4.724, 1.608, 9.004], [8.464, 6.136, 1.483], [3.326, 8.054, 2.772], [3.292, 0.946, 4.086], [7.575, 8.396, 0.161], [4.181, 4.454, 8.84], [10.029, 4.283, 7.75], [9.225, 7.23, 6.811], [8.998, 9.758, 5.354], [9.918, 8.971, 10.237], [2.844, 5.521, 4.635], [8.316, 9.421, 7.975], [1.26, 10.138, 3.353], [6.863, 4.275, 10.388], [8.15, 4.447, 5.548], [1.814, 4.576, 9.931], [1.57, 8.593, 0.882], [0.536, 9.38, 7.699], [0.98, 0.899, 6.177]]}}, "run_times": ["melt and quench on the learned potential PET-MAD-S 1.6 (with VASP's single points, to correct its pressure), 6 runs (98 to 101 atoms): 7,113 to 9,075 s each on 4 vCPUs (AMD EPYC).", "r²SCAN+rVV10 relaxation in VASP, 6 runs (98 to 101 atoms): 276 to 491 s each on 16 vCPUs (AMD EPYC).", "r²SCAN response to a field in VASP, 4 runs (99 to 101 atoms): 749 to 2,334 s each on 16 vCPUs (AMD EPYC, Intel Xeon).", "r²SCAN+rVV10 force constants in VASP, 4 runs (99 to 101 atoms): 517 to 955 s each on 16 vCPUs (AMD EPYC).", "r²SCAN+rVV10 elastic constants in VASP, 6 runs (98 to 101 atoms): 700 to 1,748 s each on 16 vCPUs (AMD EPYC, Intel Xeon).", "HSE06 levels in VASP, 4 runs (99 to 101 atoms): 180 to 230 s each on 16 vCPUs (AMD EPYC).", "r²SCAN optical spectrum in VASP, 4 runs (99 to 101 atoms): 429 to 839 s each on 16 vCPUs (AMD EPYC, Intel Xeon)."]}